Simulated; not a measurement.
{"material": "amorphous Si₈₅B₁₅ oxynitride with 77% N", "family": "silicate glasses and oxynitrides", "design": {"base": "Si", "second": "B", "second_percent": 15, "third": null, "third_percent": 0, "fourth": null, "fourth_percent": 0, "nitrogen": 77}, "nominal_atomic_percent": {"B": 6.28, "N": 44.78, "O": 13.38, "Si": 35.57}, "method": "The learned potential PET-MAD-S 1.6 cooled 6 melts of about 99 atoms (starting temperature 3700 to 4300 K) at 100 to 120 K/ps, with its pressure corrected to DFT's, to 45% of their starting temperature, and then to 300 K in a few ps. r²SCAN+rVV10 then relaxed each glass's atoms and volume at 0 K. Springs kept the hot anions from pairing. So fast a quench leaves more disorder than a real glass has, and the composition may really crystallise or unmix. VASP then calculated the cells in r²SCAN+rVV10 at one k-point, without spin. A cell counts as relaxed if no force is over 0.15 eV/Å. A learned potential proposes how the ions follow a strain or a field, and directions in which it slides are pinned. That can leave one cell's modulus a fifth too high. The moduli are Voigt's averages, an upper bound. Neighbours are counted within 1.32 times the cation's usual distance to its three nearest anions, and their means are over the cations. The mean bond length averages each kind of bond's median. The formation energy is from the elements' crystals and molecules, whose runs had their own cutoff and k-meshes, with no correction. The electrons' responses are plain r²SCAN's. The spectrum is of independent electrons on a finer mesh, with the empty bands raised by HSE06's shift. Tauc's line is fitted where α is 30,000 to 200,000 per cm, and no gap is given where it ends well below the cells' lowest transitions. The index is at 633 nm, from ε∞ in a finite field, with that spectrum's dispersion.", "check_against_measurements": {"summary": "Against measurements on dense films and bulk glasses of oxides and oxynitrides, this method's mean error, and its root-mean-square error in a change, were: density 1% low and 5% (45 cases); Young's modulus 18% low and 21% (29 cases); index 1% high and 3% (34 cases); dielectric constant κ 3% low and 37% (76 cases); Tauc gap 13% low and 23% (31 cases, and 1 with no value). Over amorphous materials of all sorts, they were 1% high and 2% for 50 bond lengths, and 1% high and 13% for 53 coordination numbers. No formation energy or thermal conductivity was compared.", "properties": {"density": {"bar": "met", "least_change_taken_as_resolved": "12%"}, "Young's modulus": {"bar": "missed, with an error in a change of 21% (23% among films), against a bar of 11% and 64% for predicting no change", "least_change_taken_as_resolved": "26%"}, "refractive index": {"bar": "missed, with an error in a change of 4.1% among films, against a bar of 3.5% and 19% for predicting no change", "least_change_taken_as_resolved": "7%"}, "dielectric constant κ": {"bar": "missed, with an error in a change of 37% (45% among films), against a bar of 15% and 90% for predicting no change", "least_change_taken_as_resolved": "45%"}, "Tauc gap": {"bar": "missed, with an error in a change of 23%, against a bar of 9% and 39% for predicting no change", "least_change_taken_as_resolved": "26%"}, "mean bond length": {"bar": "missed, with an error in a change of 2.7% among films, against a bar of 2% and 22% for predicting no change", "least_change_taken_as_resolved": "4%"}, "mean coordination number": {"bar": "missed, with an error in a change of 13% (15% among films), against a bar of 10% and 69% for predicting no change", "least_change_taken_as_resolved": "17%"}}}, "caution": "Some of these results are doubtful; see the notes after them.", "density_g_per_cm3": {"mean": 2.838, "standard_error": 0.04, "cells": 6}, "youngs_modulus_gpa": {"mean": 205.218, "standard_error": 9.385, "cells": 6}, "refractive_index": {"mean": 1.918, "standard_error": 0.019, "cells": 4}, "static_dielectric_constant": {"mean": 7.282, "standard_error": 0.365, "cells": 4}, "tauc_gap_ev": {"mean": 4.631, "standard_error": 0.105, "cells": 4}, "mean_coordination": {"mean": 3.871, "standard_error": 0.018, "cells": 6}, "mean_bond_length_angstrom": {"mean": 1.691, "standard_error": 0.001, "cells": 6}, "formation_energy_ev_per_atom": {"mean": -1.389, "standard_error": 0.013, "cells": 6}, "reuss_lower_bound_on_youngs_modulus_gpa": 197.278, "neighbours": {"B": {"N": {"number": 2.514, "median_distance_angstrom": 1.462}, "O": {"number": 0.432, "median_distance_angstrom": 1.38}}, "N": {"B": {"number": 0.348, "median_distance_angstrom": 1.462}, "Si": {"number": 2.644, "median_distance_angstrom": 1.739}}, "O": {"B": {"number": 0.203, "median_distance_angstrom": 1.38}, "Si": {"number": 1.886, "median_distance_angstrom": 1.639}}, "Si": {"N": {"number": 3.33, "median_distance_angstrom": 1.739}, "O": {"number": 0.703, "median_distance_angstrom": 1.639}}}, "spectrum": {"note": "Near and below the gap it includes the defect states that so fast a quench leaves.", "photon_energy_ev": [3.6, 4.1, 4.6, 5.1, 5.6, 6.1, 6.6, 7.1, 7.6], "epsilon_2": [0.0, 0.006, 0.05, 0.161, 0.358, 0.689, 1.174, 1.632, 2.13]}, "notes_on_the_results": {"known_limit": "Over the 6 cells of amorphous Si₈₅B₁₅ oxynitride with 77% N, 2 of the 37 B atoms have only two neighbours. The learned potential's fast quench often leaves such atoms, so boron's coordination here, and the properties that depend on it, needn't be a real glass's.", "remarks": ["HSE06's highest filled and lowest empty levels at Γ, which may be a defect's, lie 4.46, 4.15, 4.14, 4.18 eV apart in the cells. It puts the six levels on each side of the gap 0.93 eV further apart, on average, than r²SCAN does.", "Tauc's line is fitted to the cells' mean r²SCAN spectrum of independent electrons, raised by that much, where α is 30,000 to 200,000 cm⁻¹. α first reaches 10,000 cm⁻¹ at 4.80 eV and 100,000 cm⁻¹ at 6.20 eV.", "The cells' own indices are 1.957, 1.868, 1.932, 1.914, and those cells' mean density is 2.849 g/cm³."]}, "run_times": ["melt and quench on the learned potential PET-MAD-S 1.6 (with VASP's single points, to correct its pressure), 6 runs (98 to 103 atoms): 2,862 to 6,279 s each on 4 vCPUs (AMD EPYC, Intel Xeon).", "r²SCAN+rVV10 relaxation in VASP, 6 runs (98 to 103 atoms): 159 to 331 s each on 16 vCPUs (AMD EPYC, Intel Xeon).", "r²SCAN response to a field in VASP, 4 runs (98 atoms): 472 to 1,014 s each on 16 vCPUs (AMD EPYC, Intel Xeon).", "r²SCAN+rVV10 force constants in VASP, 4 runs (98 atoms): 480 to 692 s each on 16 vCPUs (AMD EPYC, Intel Xeon).", "r²SCAN+rVV10 elastic constants in VASP, 6 runs (98 to 103 atoms): 456 to 1,179 s each on 16 vCPUs (AMD EPYC, Intel Xeon).", "HSE06 levels in VASP, 4 runs (98 atoms): 67 to 110 s each on 16 vCPUs (AMD EPYC, Intel Xeon).", "r²SCAN optical spectrum in VASP, 4 runs (98 atoms): 317 to 576 s each on 16 vCPUs (AMD EPYC, Intel Xeon)."]}